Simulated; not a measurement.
{"formula": "ZnS", "space_group": "R3m", "property": "pair of antisites", "of": {"defect": "S and Zn on each other's sites", "charge": 0}, "method": {"name": "r²SCAN supercell, relaxed in a fixed cell", "program": "dft", "known_error": "It wasn't checked against measurement; in our tests larger cells changed it by up to 0.52 eV, and may change it by more where the two atoms aren't neighbours or leave their sites."}, "notes": ["Two nearby atoms of unlike elements, from among S and Zn, were exchanged in a supercell of 252 atoms that repeats every 10.1 Å, and all atoms were relaxed in the fixed cell.", "Only the neutral defect was calculated, though in a crystal with a gap a charged one may cost less.", "An element's sites are numbered in the order in which the structure lists them.", "The remaining notes are on the crystal's structure and ground state.", "The gap in r²SCAN is typically 20 to 30% too narrow, by our tests."], "structure": {"cell": {"a": 3.81, "c": 168.143}, "sites": [["Zn", "3a", 0, 0, 0], ["Zn", "3a", 0, 0, 0.0371], ["Zn", "3a", 0, 0, 0.0741], ["Zn", "3a", 0, 0, 0.1296], ["Zn", "3a", 0, 0, 0.1667], ["Zn", "3a", 0, 0, 0.2222], ["Zn", "3a", 0, 0, 0.2778], ["Zn", "3a", 0, 0, 0.3148], ["Zn", "3a", 0, 0, 0.3889], ["Zn", "3a", 0, 0, 0.4445], ["Zn", "3a", 0, 0, 0.5186], ["Zn", "3a", 0, 0, 0.5741], ["Zn", "3a", 0, 0, 0.6296], ["Zn", "3a", 0, 0, 0.6852], ["Zn", "3a", 0, 0, 0.7593], ["Zn", "3a", 0, 0, 0.8149], ["Zn", "3a", 0, 0, 0.8704], ["Zn", "3a", 0, 0, 0.9259], ["S", "3a", 0, 0, 0.0232], ["S", "3a", 0, 0, 0.0603], ["S", "3a", 0, 0, 0.1158], ["S", "3a", 0, 0, 0.1528], ["S", "3a", 0, 0, 0.2084], ["S", "3a", 0, 0, 0.2639], ["S", "3a", 0, 0, 0.301], ["S", "3a", 0, 0, 0.375], ["S", "3a", 0, 0, 0.4306], ["S", "3a", 0, 0, 0.5047], ["S", "3a", 0, 0, 0.5602], ["S", "3a", 0, 0, 0.6157], ["S", "3a", 0, 0, 0.6713], ["S", "3a", 0, 0, 0.7454], ["S", "3a", 0, 0, 0.8009], ["S", "3a", 0, 0, 0.8565], ["S", "3a", 0, 0, 0.912], ["S", "3a", 0, 0, 0.9861]], "relaxed_in": "r²SCAN", "starting_structure": "a calculated one from the Materials Project"}, "values": {"energy_to_exchange_two_nearby_atoms_eV": 7.08}, "ground_state": {"method": "r²SCAN", "program": "dft", "energy_above_hull_meV_per_atom": 0, "magnetic_order": "none"}, "notes_on_the_results": {"notes": ["The cheapest pair that stays exchanged is S7–Zn13 (4.47 Å), whose exchange takes 7.08 eV.", "The mean distance to the atoms that were nearest to each site goes from 2.33 to 2.87 Å with Zn on S7's site (4 Zn, which end at 2.52 to 3.16 Å) and from 2.34 to 2.89 Å with S on Zn13's site (4 S, which end at 2.07 to 3.25 Å). Those atoms are each site's nearest before the swap, and needn't be so afterwards. The distances that shorten by 0.4 Å or more, to under 3.6 Å, are 2 S–Zn from 3.81 to 2.32 Å, 1 Zn–Zn from 3.81 to 3.09 Å, 1 S–Zn from 3.81 to 2.99 Å, 2 Zn–Zn from 3.81 to 3.35 Å, 1 S–Zn from 3.81 to 3.12 Å, 1 S–Zn from 3.81 to 3.31 Å and 5 more, which may include new bonds. In all, 2 Zn and 2 S move by 0.7 to 1.3 Å.", "The crystal's gap in r²SCAN is 2.72 eV, and the swap leaves 2.0 electrons in it, about 0.3 eV above the valence band, and 2.0 electrons in it, about 0.9 eV above the valence band.", "A learned potential (PET-OMat) gave DFT its first guesses. It also pushed the atoms around this pair to look for other minima, and the lowest that it reached in that way led DFT to the form that counts. Also relaxed: S5–Zn17 (4.47 Å) from a pushed guess, 0.03 eV higher; S17–Zn12 (4.47 Å) from a pushed guess, 0.03 eV higher; S3–Zn10 (4.47 Å) from a pushed guess, 0.03 eV higher; S10–Zn5 (4.47 Å) from a pushed guess, 0.04 eV higher; S18–Zn8 (4.47 Å) from a pushed guess, 0.04 eV higher; S13–Zn2 (5.88 Å) from a pushed guess, 0.24 eV higher; S11–Zn6 (4.47 Å) from a pushed guess, 0.33 eV higher; S2–Zn2 (5.45 Å) from a pushed guess, 0.35 eV higher; S7–Zn7 (5.45 Å) from a pushed guess, 0.35 eV higher; S9–Zn4 (5.87 Å) from a pushed guess, 0.35 eV higher; S2–Zn3 (4.47 Å), 0.36 eV higher; S9–Zn10 (4.47 Å), 0.36 eV higher; and 33 more. S12–Zn13 (2.34 Å), S4–Zn16 (2.33 Å), S7–Zn13 (2.33 Å), S2–Zn9 (2.33 Å), S1–Zn14 (2.33 Å), S10–Zn5 (2.33 Å), S14–Zn3 (2.33 Å), S5–Zn17 (2.33 Å), S18–Zn8 (2.33 Å), S9–Zn15 (2.33 Å), S16–Zn11 (2.33 Å), S17–Zn12 (2.33 Å), S11–Zn6 (2.33 Å), S6–Zn18 (2.33 Å), S3–Zn10 (2.33 Å), S8–Zn2 (2.33 Å), S12–Zn7 (2.33 Å), S13–Zn1 (2.33 Å), S15–Zn4 (2.33 Å), S15–Zn16 (2.34 Å), S8–Zn9 (2.34 Å), S13–Zn14 (2.34 Å), S18–Zn1 (2.33 Å), S3–Zn4 (2.33 Å), S6–Zn7 (2.33 Å), S1–Zn2 (2.33 Å), S5–Zn6 (2.33 Å), S14–Zn15 (2.33 Å), S4–Zn5 (2.33 Å), S9–Zn10 (2.33 Å), S11–Zn12 (2.33 Å), S16–Zn17 (2.33 Å), S7–Zn8 (2.33 Å), S10–Zn11 (2.33 Å), S2–Zn3 (2.33 Å), S17–Zn18 (2.33 Å), S2–Zn2 (3.90 Å), S4–Zn4 (3.90 Å), S7–Zn7 (3.90 Å), S1–Zn1 (3.90 Å) and S7–Zn8 (4.47 Å) don't count, since on relaxing one of the two atoms goes back to its own site. But the exchange of S12–Zn13 (2.34 Å) then leaves another defect, with an atom of S 1.5 Å from the nearest S site. That takes only about 5.4 eV, on the relaxation's k-points and with no further check, so the crystal may disorder more easily than its swap suggests. Further pairs were relaxed only with that potential, which puts S12–Zn18 (4.47 Å), S11–Zn17 (4.47 Å), S17–Zn6 (4.47 Å) and 34 more higher, though it can misrank them, but can't rule out S4–Zn16 (4.47 Å), S2–Zn9 (4.47 Å), S1–Zn14 (4.47 Å) and 24 more."]}, "run_times": {"this_property": ["Choice of a supercell, 2 runs: 1 s each on 16 vCPUs.", "The learned potential PET-OMat, relaxations of a supercell with an antisite pair, 2 runs (252 atoms): 11 min (40 defect positions) and 17 min (100 defect positions) on 16 vCPUs.", "r²SCAN relaxation in a fixed cell, 93 runs (252 atoms, 4 k-points): from 3.5 min (7 steps) to 42 min (25 steps) on 16 vCPUs, summing to 21 h.", "r²SCAN single point, 192 runs: from 26 s (36 atoms, 28 k-points) to 15 min (252 atoms, 9 k-points) on 16 vCPUs, summing to 26 h.", "Together these used 754 vCPU-hours.", "Its runs, timed or not, include those on the perfect crystal."]}}